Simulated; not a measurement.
{"formula": "Ba2Eu3Cu2Mn2O12", "space_group": "I4/mmm", "property": "a calculation that gave no result", "of": {"calculation": "the analysis of the shells"}, "method": {"name": "the analysis of the shells, for the crystal as relaxed in r²SCAN+U (U = 3 eV on Cu and 1.7 eV on Mn)", "program": "dft"}, "notes": ["The remaining notes are on the crystal's structure and ground state.", "r²SCAN can make the volume of a compound of divalent Eu 5% too small. It also binds trivalent Eu too weakly, by about 0.6 eV for each Eu atom beyond its usual error, in our test against measurement.", "r²SCAN+U can choose the wrong magnetic order, or give one to a crystal that really has none."], "caution": "The crystal's structure or ground state is in some doubt; see the notes after the results.", "structure": {"cell": {"a": 3.866, "c": 35.562}, "sites": [["Ba", "4e", 0, 0, 0.1036], ["Eu", "2a", 0, 0, 0], ["Eu", "4e", 0, 0, 0.2121], ["Cu", "4e", 0, 0, 0.4522], ["Mn", "4e", 0, 0, 0.3343], ["O", "4e", 0, 0, 0.2772], ["O", "4e", 0, 0, 0.3855], ["O", "8g", 0, 0.5, 0.0417], ["O", "8g", 0, 0.5, 0.17]], "relaxed_in": "r²SCAN+U (U = 3 eV on Cu and 1.7 eV on Mn)", "starting_structure": "a measured one from the Crystallography Open Database"}, "ground_state": {"method": "r²SCAN+U", "program": "dft", "energy_above_hull_meV_per_atom": 10, "magnetic_order": "antiferromagnetic"}, "notes_on_the_results": {"notes": ["The DFT code has no result, since this run didn't finish.", "The remaining notes are on the crystal's structure and ground state.", "Its Eu has a moment of about 6 μB, which marks it as trivalent, or nearly so. The real trivalent ion has no moment in its ground state, since its orbital moment, which is left out here, cancels its spin. r²SCAN+U also puts its one empty majority-spin 4f level at or just above the Fermi level, which closes any real gap or makes it far too narrow.", "In its magnetic order, a distortion strains the crystal by up to 0.3% and shifts atoms by up to 0.02 Å, which is averaged out in the structure that is given.", "r²SCAN puts europium's filled 4f states too high, which often closes a gap. In that functional the crystal's electrons nearly fill whole bands, so the real one may well be a semiconductor."]}, "run_times": {"this_calculation": ["r²SCAN+U single point with density of states, with its SCF unconverged (42 atoms, 405 k-points, 2,601-point k-mesh for the density of states, spin-polarised): 15 min on 32 vCPUs (AMD EPYC).", "r²SCAN+U single point with density of states (42 atoms, 405 k-points, 2,601-point k-mesh for the density of states, spin-polarised): 60 min on 32 vCPUs (AMD EPYC).", "r²SCAN+U single point with density of states, out of memory (42 atoms, 1,372 k-points, 2,601-point k-mesh for the density of states, spin-polarised): 66 s on 32 vCPUs (AMD EPYC).", "Together these used 41 vCPU-hours."]}}